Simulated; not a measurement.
{"formula": "OsTe2", "space_group": "Pa-3", "property": "plasma frequency and Fermi velocity", "method": {"name": "r²SCAN", "program": "The DFT code and BoltzTraP2 26.3.1", "known_error": "In our tests on 28 metals, its plasma frequencies missed the measured ones by 13% in the median and were mostly too high, most of all in the magnets Fe and FeSn, at 1.7 and 2.6 times the measured."}, "notes": ["The remaining notes are on the crystal's structure and ground state.", "A real form can lie above another if it is made at high pressure or temperature. DFT can also misrank two forms, as r²SCAN puts rutile above anatase, and hcp Co above bcc."], "caution": "Some of these results are doubtful; see the notes after them.", "values": {"plasma_frequency_eV": null, "rms_fermi_velocity_1e5_m_per_s": null, "resistivity_times_mean_free_path_1e-16_ohm_m2": null}, "structure": {"cell": {"a": 6.441}, "sites": [["Os", "4a", 0, 0, 0], ["Te", "8c", 0.3729, 0.3729, 0.3729]], "relaxed_in": "r²SCAN", "starting_structure": "a measured one from the Crystallography Open Database"}, "ground_state": {"method": "r²SCAN", "program": "dft", "energy_above_hull_meV_per_atom": 15, "magnetic_order": "none"}, "notes_on_the_results": {"notes": ["BoltzTraP2 interpolated the bands from 121 irreducible k-points. The sums over the Fermi surface are at 300 K, without spin–orbit coupling. The plasma frequency is Drude's, unscreened. All electrons are taken to have one mean free path λ, which isn't calculated. Correlations that make electrons heavier are left out. The figures below failed a check, so they are only a guide, and aren't given as values.", "The plasma frequency is 0.23 eV in all directions. The root-mean-square velocity is 2.19 × 10⁵ m/s. On their own k-mesh, these sums have 0.009 states per eV and atom at the Fermi level.", "The resistivity times λ is 2500 × 10⁻¹⁶ Ω m² in all directions. A product of over 999 isn't given as a value, since it is only rough, and the k-mesh's noise can make it far too low.", "With under 0.02 states per eV and atom at the Fermi level the sums are unsure, since the k-meshes may miss or misjudge such small pockets of carriers. The valence and conduction bands overlap by next to nothing, if at all, so the number of carriers depends strongly on the temperature.", "The remaining notes are on the crystal's structure and ground state.", "The crystal lies 15 meV per atom above another structure of this formula, one built by analogy with a form of RuTe₂, in space group Pnnm.", "The ground state's bands, in r²SCAN, touch or overlap only slightly, and that functional can close a real gap.", "Spin–orbit coupling takes the ground state's density of states at the Fermi level from 0.02 to 0.32 per eV per atom."]}, "run_times": {"this_property": ["r²SCAN single point with band energies (12 atoms, 250 k-points, bands at 22 k-points): 14 s on 4 vCPUs (AMD EPYC).", "r²SCAN single point with band energies, 4 runs (12 atoms, 250 k-points): from 8 s (bands at 121 k-points) to 23 s (bands at 320 k-points) on 16 vCPUs (AMD EPYC), summing to 61 s.", "BoltzTraP2, band interpolation and Boltzmann transport, 3 runs (12 atoms, 5 bands): from 2 s (60 irreducible k-points) to 3 s (121 irreducible k-points) on 4 vCPUs (Intel Xeon), summing to 8 s.", "Together these used 18 vCPU-minutes."]}}